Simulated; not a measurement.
{"formula": "Fe14CoZn", "space_group": "Cmmm", "property": "Bader charges", "method": {"name": "r²SCAN, with Bader's analysis of the density", "program": "our DFT code", "known_error": "In our tests on over 100 crystals, our DFT code's and VASP's mean charges of an element differed by 0.01 e in the median, and by about 0.3 e at most, in perchlorates, where our DFT code's match a calculation with all the electrons."}, "notes": ["Sites are numbered by element in the order of the structure's list, and are given only where an element's atoms differ by 0.05 e or more.", "A Bader charge is not an oxidation state: in a salt it's usually smaller, and in an alloy it also counts how the atoms share the space.", "Our own script averages the atoms' charges, and gives any maximum of the density on a bond between two like atoms of a non-metal or metalloid to those atoms.", "Electrons between the atoms, as in an electride, count as an atom's unless the density has a maximum there.", "The remaining notes are on the crystal's structure and ground state.", "r²SCAN puts the magnetic metals Cr, Fe and Co too low in energy beside many of their compounds, so one that has been made can seem unstable, most of all where that element is among its competing phases.", "r²SCAN can give a metal moments that are too large, or that the real one lacks, and can choose the wrong order."], "structure": {"cell": {"a": 5.758, "b": 8.088, "c": 8.069}, "sites": [["Fe", "2a", 0, 0, 0], ["Fe", "2b", 0.5, 0, 0], ["Fe", "4e", 0.25, 0.25, 0], ["Fe", "4f", 0.25, 0.25, 0.5], ["Fe", "8n", 0, 0.2475, 0.2496], ["Fe", "8o", 0.256, 0, 0.2499], ["Co", "2c", 0.5, 0, 0.5], ["Zn", "2d", 0, 0, 0.5]], "relaxed_in": "r²SCAN", "starting_structure": "a calculated one from the Alexandria database"}, "values": {"mean_charges_e": {"Fe": 0.03, "Co": -0.27, "Zn": -0.11}, "charges_of_unlike_sites_e": {"Fe1": 0.02, "Fe2": -0.01, "Fe3": 0.01, "Fe4": 0.09, "Fe5": -0.01, "Fe6": 0.05}, "mean_basin_volumes_Å3": {"Fe": 11.7, "Co": 12.2, "Zn": 12.0}}, "ground_state": {"method": "r²SCAN", "program": "our DFT code", "energy_above_hull_meV_per_atom": 9, "magnetic_order": "ferromagnetic"}, "run_times": {"this_property": ["Our DFT code, r²SCAN single point with Bader charges (16 atoms, 1,152 k-points, spin-polarised): 5.7 min on 16 vCPUs (Intel Xeon)."]}}